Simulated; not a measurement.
{"formula": "KCuZrTeS2", "space_group": "Cmcm", "property": "orbital make-up of the electronic states", "method": {"name": "r²SCAN+rVV10, with Löwdin's projections of the states", "program": "our DFT code", "known_error": "In our tests on 61 crystals, our DFT code and VASP agreed within 0.05 eV on a centre and 1 point on a share nine times in ten, but another choice of orbitals often changes a share by 10 to 60% of itself, and typically moves a centre by 0.1 eV, or by 0.3 for an early metal's d and 0.7 for a metal's p."}, "notes": ["Our DFT code projects the states on free atoms' orbitals, made orthogonal by Löwdin's method, and our own script averages over energy, so counts and shares are approximate.", "A shell's centre is the mean energy of the middle 80% of its filled states, over all its element's atoms, and its marks are the means around their 10% and 90% points. Its count includes its share of the bonds, so a formally empty shell has one too.", "Densities of states are of both spins, and are converged to about 5%, except beside narrow peaks and in dips. Those at the Fermi level are averaged over about 0.1 eV, so beside a steep edge they take in its tail.", "The empty d shell of K isn't projected on, though those of Ca, Sr and Ba are. So the other atoms' figures take in part of that weight, and can read up to about a fifth higher than they would beside one of those three.", "The rest of the states lies in shells that aren't named, such as most elements' outer s, or in no orbital, as between the atoms. Most metals' empty p shells aren't projected on, so their neighbours' counts and shares take in part of that weight.", "These states are calculated without spin–orbit coupling, which would split Te 5p.", "The remaining notes are on the crystal's structure and ground state.", "r²SCAN+rVV10 puts Cu's and Ag's filled d levels too high, so such a compound's gap is typically 0.6 to 1.1 eV too narrow, and can close."], "structure": {"cell": {"a": 3.822, "b": 15.226, "c": 10.348}, "sites": [["K", "4c", 0, 0.2182, 0.25], ["Cu", "4c", 0, 0.5218, 0.25], ["Zr", "4a", 0, 0, 0], ["Te", "4c", 0, 0.9078, 0.25], ["S", "8f", 0, 0.3946, 0.5684]], "relaxed_in": "r²SCAN+rVV10", "starting_structure": "a calculated one from the Open Quantum Materials Database"}, "values": {"filled_shells": {"K 3p": {"electrons_per_atom": 6.0, "centre_eV": -15.03, "lower_mark_eV": -15.2, "upper_mark_eV": -14.7}, "Cu 3d": {"electrons_per_atom": 9.7, "centre_eV": -3.35, "lower_mark_eV": -4.7, "upper_mark_eV": -1.9}, "Zr 4d": {"electrons_per_atom": 2.7, "centre_eV": null, "lower_mark_eV": null, "upper_mark_eV": -1.8}, "Te 5s": {"electrons_per_atom": 1.8, "centre_eV": -11.97, "lower_mark_eV": -12.3, "upper_mark_eV": -9.0}, "Te 5p": {"electrons_per_atom": 4.7, "centre_eV": -3.42, "lower_mark_eV": -5.5, "upper_mark_eV": -1.3}, "S 3p": {"electrons_per_atom": 4.8, "centre_eV": -4.12, "lower_mark_eV": -5.6, "upper_mark_eV": -2.1}}, "states_at_the_fermi_level_per_eV_per_atom": 0.058, "mean_states_per_eV_per_atom_in_ranges_from_the_fermi_level": {"−1.5 to 0 eV": 0.14, "−0.3 to 0 eV": 0.032, "0 to 0.3 eV": 0.24, "0 to 1.5 eV": 0.55}, "shares_at_the_fermi_level_percent": {"Zr 4d": 66, "Te 5p": 11, "S 3p": 9, "Cu 3d": 4, "the rest": 10}, "states_at_the_fermi_level_per_eV_per_atom_of_its_element": {"Cu 3d": 0.013, "Zr 4d": 0.23, "Te 5s": 0.001, "Te 5p": 0.04, "S 3p": 0.015}}, "ground_state": {"method": "r²SCAN+rVV10", "program": "our DFT code", "energy_above_hull_meV_per_atom": 37, "magnetic_order": "none"}, "notes_on_the_results": {"notes": ["Part of Zr 4d lies far down, among the s bands, which pull its lower mark down to −10.0 eV, and can pull its centre too, which comes out at −4.26 eV, so neither is given as a value.", "Energies are from the Fermi level, and states are counted down to −12 eV, or −17 for K 3p, Zr 4d, Te 5s, Te 5p and S 3p. A shell may have gaps between its marks, so its centre is a mean and needn't be a level. Weight in a distant band can pull a mark far out, and the centre too.", "Within 1.5 eV of the Fermi level the density of states, per eV and atom and averaged over about 0.1 eV, is highest (1.09) at +1.05 eV. Within 1.5 eV of the Fermi level it is lowest (0.031) at −0.10 eV."]}, "run_times": {"this_property": ["Our DFT code, r²SCAN+rVV10 single point with density of states (12 atoms, 400 k-points, 2,268-point k-mesh for the density of states): 94 s on 16 vCPUs (Intel Xeon)."]}}